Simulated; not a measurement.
{"formula": "Ga4AsP3", "space_group": "P-43m", "property": "Pockels effect", "method": {"name": "r²SCAN perturbation theory for χ⁽²⁾, the Raman tensors, the Born charges and the vibrations at Γ, in a clamped cell at 0 K and at low optical frequency", "program": "The DFT code, with our own scripts for combining those by Veithen, Gonze and Ghosez's formula", "known_error": "In our tests on ten bulk crystals with gaps over 1.5 eV in r²SCAN, a main entry was typically 16% from the measured one and 0.6 to 1.3 times it, but three or four times off against films of AlN and GaN, and other entries were rougher."}, "notes": ["r is in Voigt's notation, with x, y and z along a, b and c. Symmetry gives the entries that aren't listed, and all change sign in the inverted crystal.", "Each largest value is over all polarisations of the light and directions of the field. The field's sense, which isn't given, is the one that makes r positive, and its parts' signs follow that.", "A field E changes the refractive index n by −n³rE/2.", "A direction in square brackets is a lattice vector's.", "The remaining notes are on the crystal's structure and ground state.", "The gap in r²SCAN is typically 20 to 30% too narrow, by our tests."], "values": {"largest_r_pm_per_V": 1.8, "largest_n3r_pm_per_V": 55.5, "largest_n3r_over_the_permittivity_along_the_field_pm_per_V": 4.69, "of_the_largest_r": {"light_polarised": "along [111]", "field": "along [111]", "electrons_part_pm_per_V": 2.49, "ions_part_pm_per_V": -0.68, "clamped_permittivity_along_the_field": 11.8, "vibrations_that_give_most": [{"frequency_cm-1": 353, "part_pm_per_V": -0.46, "kinetic_energy": "73% on P and 27% on Ga"}, {"frequency_cm-1": 262, "part_pm_per_V": -0.15, "kinetic_energy": "62% on As and 36% on Ga"}]}, "r_pm_per_V": {"r41": 1.56}, "electrons_parts_pm_per_V": {"r41": 2.15}, "ions_parts_pm_per_V": {"r41": -0.59}, "refractive_index": 3.134}, "structure": {"cell": {"a": 5.505}, "sites": [["Ga", "4e", 0.2542, 0.2542, 0.2542], ["As", "1a", 0, 0, 0], ["P", "3c", 0, 0.5, 0.5]], "relaxed_in": "r²SCAN", "starting_structure": "an ordered model of a disordered alloy, made by putting other elements into a structure from the Materials Project or the Crystallography Open Database and relaxing it with the learned potential PET-OMat"}, "ground_state": {"method": "r²SCAN", "program": "dft", "energy_above_hull_meV_per_atom": 6, "magnetic_order": "none"}, "notes_on_the_results": {"notes": ["The electrons' response keeps r²SCAN's own gap, which is about 1.6 eV on its k-mesh, though a mesh can miss the band edges. The cell is clamped, as above its acoustic resonances, so the part that a piezoelectric strain adds is left out.", "The product n³r is largest for about the same light and field as r.", "The ratio of n³r to the clamped permittivity along the field is largest for about the same light and field as r."]}, "run_times": {"this_property": ["r²SCAN DFPT Raman tensors and χ⁽²⁾ with their ground state (8 atoms, 4×4×4 k-mesh, 7×7×7 k-mesh for the density and further k-points of its own for the field's response): 61 s on 16 vCPUs (AMD EPYC).", "r²SCAN DFPT Γ-point phonons, permittivity and Born charges with their ground state (8 atoms, 5×5×5 k-mesh, 7×7×7 k-mesh for the density and further k-points of its own for the field's response): 32 s on 16 vCPUs (AMD EPYC).", "Together these used 25 vCPU-minutes."]}}